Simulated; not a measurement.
{"formula": "Cu12As4S13", "space_group": "I-43m", "property": "orbital make-up of the electronic states", "method": {"name": "r²SCAN, with Löwdin's projections of the states", "program": "our DFT code", "known_error": "In our tests on 61 crystals, our DFT code and VASP agreed within 0.05 eV on a centre and 1 point on a share nine times in ten, but another choice of orbitals often changes a share by 10 to 60% of itself, and typically moves a centre by 0.1 eV, or by 0.3 for an early metal's d and 0.7 for a metal's p."}, "notes": ["Our DFT code projects the states on free atoms' orbitals, made orthogonal by Löwdin's method, and our own script averages over energy, so counts and shares are approximate.", "A shell's centre is the mean energy of the middle 80% of its filled states, over all its element's atoms, and its marks are the means around their 10% and 90% points. Its count includes its share of the bonds, so a formally empty shell has one too.", "Energies are from the Fermi level, and states are counted down to −12 eV, or −17 for As 4s, As 4p and S 3p. A shell may have gaps between its marks, so its centre is a mean and needn't be a level. Weight in a distant band can pull a mark far out, and the centre too.", "Densities of states are of both spins, and are converged to about 5%, except beside narrow peaks and in dips. Those at the Fermi level are averaged over about 0.1 eV, so beside a steep edge they take in its tail.", "The rest of the states lies in shells that aren't named, such as most elements' outer s, or in no orbital, as between the atoms. Most metals' empty p shells aren't projected on, so their neighbours' counts and shares take in part of that weight."], "caution": "The crystal's structure or ground state is in some doubt; see the notes after the results.", "structure": {"cell": {"a": 10.147}, "sites": [["Cu", "12d", 0.25, 0.5, 0], ["Cu", "12e", 0.2218, 0, 0], ["As", "8c", 0.2366, 0.2366, 0.2366], ["S", "2a", 0, 0, 0], ["S", "24g", 0.1199, 0.1199, 0.6399]], "relaxed_in": "r²SCAN", "starting_structure": "a calculated one from the Materials Project"}, "values": {"filled_shells": {"Cu 3d": {"electrons_per_atom": 9.7, "centre_eV": -2.06, "lower_mark_eV": -4.0, "upper_mark_eV": -0.8}, "As 4s": {"electrons_per_atom": 1.8, "centre_eV": -10.84, "lower_mark_eV": -15.5, "upper_mark_eV": -3.0}, "As 4p": {"electrons_per_atom": 2.9, "centre_eV": null, "lower_mark_eV": null, "upper_mark_eV": -1.1}, "S 3p": {"electrons_per_atom": 4.7, "centre_eV": -4.04, "lower_mark_eV": -6.4, "upper_mark_eV": -0.6}}, "states_at_the_fermi_level_per_eV_per_atom": 0.6, "mean_states_per_eV_per_atom_in_ranges_from_the_fermi_level": {"−1.5 to 0 eV": 1.05, "−0.3 to 0 eV": 0.82, "0 to 0.3 eV": 0.23, "0 to 1.5 eV": 0.046}, "shares_at_the_fermi_level_percent": {"Cu 3d": 48, "S 3p": 44, "As 4p": 3, "the rest": 5}, "states_at_the_fermi_level_per_eV_per_atom_of_its_element": {"Cu 3d": 0.69, "As 4s": 0.01, "As 4p": 0.13, "S 3p": 0.59}}, "ground_state": {"method": "r²SCAN", "program": "our DFT code", "energy_above_hull_meV_per_atom": 15, "magnetic_order": "ferromagnetic", "kind_of_order_is_decided_in_this_method": false}, "notes_on_the_results": {"notes": ["Part of As 4p lies far down, among the s bands, which pull its lower mark down to −11.9 eV, and can pull its centre too, which comes out at −4.82 eV, so neither is given as a value.", "Within 1.5 eV of the Fermi level the density of states, per eV and atom and averaged over about 0.1 eV, is highest (1.55) at −1.25 eV. It stays above half of that from −2.48 to −0.83 eV, which reaches beyond those 1.5 eV. Unaveraged, it is under 0.002, as in a gap or a very light band, from about +0.33 to +1.68 eV.", "The remaining notes are on the crystal's structure and ground state.", "The magnetic order is undecided, since the lowest states are too close to rank with confidence. DFT often gives a metal weak moments that the real one lacks, so this one's may not be real.", "The ground state's Fermi level lies about 0.3 eV below a gap of about 1.3 eV, with 2 holes between them for every 29 atoms."]}, "run_times": {"this_property": ["Our DFT code, r²SCAN single point with density of states (29 atoms, 5×5×5 k-mesh, 9×9×9 k-mesh for the density of states, spin-polarised): 2.7 min on 16 vCPUs (AMD EPYC)."]}}